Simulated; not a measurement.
{"formula": "SrAu5In", "space_group": "I-4m2", "property": "Mössbauer parameters", "of": {"nucleus": "197Au"}, "method": {"name": "r²SCAN", "program": "dft", "known_error": "Those of linear gold(I) were 11 to 38% too small, and those of square-planar gold(III) up to 1.9 mm/s off, most of all where the measured one is near zero."}, "notes": ["Spin–orbit coupling is left out, which can move the gradients at and beside Au and In. In our tests it moved some heavy elements' by next to nothing, and Bi's in Bi₂Se₃ by over half.", "Where the asymmetry is near 1, the signs and Vzz's axis say little.", "The line was fitted to shifts from −1.47 to +2.45 mm/s, so one outside that range may be further off."], "values": {"sites": {"Au1": {"isomer_shift_mm_per_s": null, "quadrupole_splitting_mm_per_s": 0.28, "Vzz_1e21_V_per_m2": 2.65, "asymmetry": 0, "Vzz_axis": "along c (towards a neighbouring In)"}, "Au2": {"isomer_shift_mm_per_s": null, "quadrupole_splitting_mm_per_s": -1.35, "Vzz_1e21_V_per_m2": -11.4, "asymmetry": 0.85, "Vzz_axis": "at 47° to its shortest bond (to Au)"}}}, "structure": {"cell": {"a": 7.281, "c": 5.483}, "sites": [["Sr", "2a", 0, 0, 0], ["Au", "2c", 0, 0.5, 0.25], ["Au", "8g", 0.3068, 0.3068, 0], ["In", "2d", 0, 0.5, 0.75]], "relaxed_in": "r²SCAN", "starting_structure": "a calculated one from the Materials Project"}, "ground_state": {"method": "r²SCAN", "program": "dft", "energy_above_hull_meV_per_atom": 0, "magnetic_order": "none"}, "notes_on_the_results": {"notes": ["The parameters are for atoms at rest. Velocities are for the γ ray of 77.3 keV. The splitting has the sign of eQVzz, for the ground level's tabulated quadrupole moment Q of +547 mb (Stone, IAEA, INDC(NDS)-0833, 2021). A site's number counts its element's sites in the structure's order.", "At Au1 the isomer shift comes out as +0.21 mm/s.", "At Au2 the isomer shift comes out as +2.48 mm/s.", "By Löwdin's projections in the DFT code, Au1's d orbitals hold 9.73 electrons, and dxy + dx²−y² − (dxz + dyz)/2 − dz² is +0.07, with z along the axis of Vzz; Au2's d orbitals hold 9.73 electrons, and dxy + dx²−y² − (dxz + dyz)/2 − dz² is +0.02, with z along the axis of Vzz. These counts move charge from anions to cations, so they compare only between sites with like neighbours, and to about 0.03 electron. A positive imbalance makes Vzz more positive, but uneven p orbitals, which aren't counted, often outweigh it.", "The isomer shift is against a source in Pt, from the density at the nucleus by a straight line that is fitted to the measured shifts of 12 sites. It misses those by nearly a fifth of their range, so the shift isn't given as a value."]}, "run_times": {"this_property": ["r²SCAN single point with electric field gradients (7 atoms, 2,916 k-points): 4.6 min on 4 vCPUs (Intel Xeon).", "r²SCAN single point with electric field gradients on a coarser k-mesh as a check (7 atoms, 1,372 k-points): 51 s on 4 vCPUs (Intel Xeon).", "r²SCAN single point (7 atoms, 9×9×9 k-mesh): 24 s on 4 vCPUs (AMD EPYC).", "Together these used 23 vCPU-minutes."]}}